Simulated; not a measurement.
{"formula": "BaCaTe2", "space_group": "R-3m", "property": "Seebeck coefficient against doping and temperature", "of": {"carriers": "holes"}, "method": {"name": "Boltzmann equation at a constant relaxation time, on r²SCAN's bands with spin–orbit coupling and without rVV10", "program": "The DFT code and BoltzTraP2 26.3.1", "known_error": "In our only tests with gaps over 1 eV in r²SCAN, on three oxides and TiCoSb, whose gaps reach 2.2 eV, it fell short of all 14 measured coefficients, typically by a third."}, "notes": ["BoltzTraP2 interpolated the bands from 196 k-points that symmetry leaves distinct, and misses further points near the edges by about 1 meV.", "Each mass is that of one parabolic band with as many holes and the same conductivity or Seebeck coefficient.", "The values without an axis are for grains of all orientations side by side.", "While one sign of carrier conducts, the coefficient depends on how the relaxation time changes with energy, and not on its length. The second set of values has scattering in proportion to the density of states, which in doped crystals missed measurements by more, nearly always falling short, and sometimes had the wrong sign.", "The highest power factor is sought among the dopings of 10¹⁷ to 10²¹ per cm³ that give the coefficient the carriers' own sign, and leave the Fermi level within 0.5 eV of the gap.", "Doping only moves the Fermi level in the static crystal's bands, which is crude at 10²¹ per cm³. Phonon drag and polarons are left out, and whether the crystal can be so doped or so heated isn't calculated.", "The remaining notes are on the crystal's structure and ground state.", "The gap in r²SCAN+rVV10 is typically 20 to 30% too narrow, by our tests.", "With spin–orbit coupling a gap in r²SCAN+rVV10 is usually too narrow, so it needn't be nearer the real one than the gap without."], "structure": {"cell": {"a": 4.718, "c": 23.214}, "sites": [["Ba", "3a", 0, 0, 0], ["Ca", "3b", 0, 0, 0.5], ["Te", "6c", 0, 0, 0.2415]], "relaxed_in": "r²SCAN+rVV10", "starting_structure": "a calculated one from the Alexandria database"}, "values": {"net_doping_per_cm3": [1e+18, 1e+19, 1e+20, 1e+21], "seebeck_coefficient_microvolt_per_K": {"300 K": [427, 244, 104, 30], "600 K": [549, 354, 177, 60], "900 K": [614, 417, 229, 87]}, "seebeck_coefficient_with_scattering_by_density_of_states_microvolt_per_K": {"300 K": [329, 153, 56, 4], "600 K": [455, 264, 108, 11], "900 K": [526, 330, 152, 22]}, "seebeck_coefficient_by_axis_microvolt_per_K": {"a": {"300 K": [440, 255, 107, 30], "600 K": [555, 359, 178, 60], "900 K": [617, 420, 231, 90]}, "c": {"300 K": [408, 226, 99, 31], "600 K": [538, 344, 174, 58], "900 K": [608, 412, 227, 82]}}, "conductivity_over_relaxation_time_1e18_per_ohm_m_s": {"300 K": [0.054, 0.52, 4.7, 34], "600 K": [0.047, 0.47, 4.4, 33], "900 K": [0.043, 0.42, 4.1, 31]}, "conductivity_over_relaxation_time_by_axis_1e18_per_ohm_m_s": {"a": {"300 K": [0.048, 0.47, 4.7, 33], "600 K": [0.045, 0.45, 4.4, 33], "900 K": [0.042, 0.42, 4.0, 31]}, "c": {"300 K": [0.065, 0.61, 4.8, 35], "600 K": [0.051, 0.5, 4.5, 34], "900 K": [0.044, 0.44, 4.1, 31]}}, "undoped_seebeck_coefficient_microvolt_per_K": {"900 K": -267}, "undoped_seebeck_coefficient_with_scattering_by_density_of_states_microvolt_per_K": {"900 K": -98}, "undoped_seebeck_coefficient_by_axis_microvolt_per_K": {"a": {"900 K": -272}, "c": {"900 K": -258}}, "undoped_conductivity_over_relaxation_time_1e18_per_ohm_m_s": {"900 K": 0.00046}, "undoped_conductivity_over_relaxation_time_by_axis_1e18_per_ohm_m_s": {"a": {"900 K": 0.00046}, "c": {"900 K": 0.00047}}, "undoped_carriers_of_each_sign_per_cm3": {"900 K": 4100000000000000.0}, "fermi_level_below_the_valence_band_top_eV": {"300 K": [-0.05, 0.01, 0.11, 0.38], "600 K": [-0.18, -0.06, 0.09, 0.37], "900 K": [-0.34, -0.16, 0.04, 0.35]}, "conductivity_mass_in_electron_masses": {"300 K": [0.53, 0.54, 0.6, 0.83], "600 K": [0.6, 0.6, 0.64, 0.86], "900 K": [0.66, 0.67, 0.69, 0.91]}, "seebeck_mass_in_electron_masses": {"300 K": [0.6, 0.64, 0.81, 1.0], "600 K": [0.77, 0.78, 0.84, 1.0], "900 K": [0.85, 0.85, 0.89, 1.0]}, "highest_power_factor_over_relaxation_time_1e10_W_per_m_K2_s": {"300 K": 5.1, "600 K": 15, "900 K": 26}, "doping_at_that_power_factor_per_cm3": {"300 K": 1e+20, "600 K": 2e+20, "900 K": 4e+20}, "seebeck_coefficient_at_that_power_factor_microvolt_per_K": {"300 K": 106, "600 K": 128, "900 K": 137}, "gap_of_these_bands_eV": 1.57}, "ground_state": {"method": "r²SCAN+rVV10", "program": "dft", "energy_above_hull_meV_per_atom": 25, "magnetic_order": "none"}, "notes_on_the_results": {"notes": ["The bands have a gap of 1.57 eV, against a gap of 1.81 eV without spin–orbit coupling.", "Within 0.3 eV of their top, the valence bands have maxima at Γ (one valley) and at Γ (one valley, 0.06 eV lower).", "The undoped values hang on the gap, and the coefficient above all on the assumption that electrons and holes have the same relaxation time. At 900 K they hold only for a perfect crystal, since a real one's defects can outnumber so few carriers. At 300 and 600 K the gap is too wide for the sums to give them."]}, "run_times": {"this_property": ["r²SCAN single point, 2 runs (4 atoms): 5 s (64 k-points) and 7 s (256 k-points) on 4 vCPUs (AMD EPYC).", "r²SCAN single point with band energies, 2 runs (4 atoms, 64 k-points): 5 s (bands at 9 k-points) and 10 s (bands at 48 k-points) on 4 vCPUs (AMD EPYC).", "r²SCAN+SOC single point with band energies (4 atoms, 64 k-points, bands at 35 k-points): 20 s on 4 vCPUs (Intel Xeon).", "r²SCAN+SOC single point with band energies, 2 runs (4 atoms, 64 k-points): 8 s (bands at 99 k-points) and 9 s (bands at 102 k-points) on 16 vCPUs (AMD EPYC).", "BoltzTraP2, band interpolation and Boltzmann transport (4 atoms, 5 bands, 196 irreducible k-points): 5 s on 4 vCPUs (AMD EPYC).", "BoltzTraP2, band interpolation and search for valleys (4 atoms, 5 bands, 196 irreducible k-points): 3 s on 4 vCPUs (AMD EPYC).", "Together these used 8.2 vCPU-minutes."]}}